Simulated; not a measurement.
{"formula": "MoAlB", "space_group": "Cmcm", "property": "vacancy", "of": {"defect": "Al vacancy", "charge": 0}, "method": {"name": "r²SCAN supercell, relaxed in a fixed cell", "program": "dft", "known_error": "In 25 pure metals the vacancy's energy was 0.3 eV from the measured one on average and up to 1.1 eV off; no alloy or metallic compound was checked, and of magnetic compounds only two oxides, whose O vacancies were 0.3 and 0.9 eV too high."}, "notes": ["It is in a supercell of 72 atoms that repeats every 9.6 Å.", "In the compound the chemical potential of Al is at most its element's, and wherever it is lower, the vacancy costs less by as much."], "structure": {"cell": {"a": 3.203, "b": 13.976, "c": 3.098}, "sites": [["Mo", "4c", 0, 0.0893, 0.25], ["Al", "4c", 0, 0.3014, 0.25], ["B", "4c", 0, 0.4664, 0.25]], "relaxed_in": "r²SCAN", "starting_structure": "a measured one from the Crystallography Open Database"}, "values": {"formation_energy_with_its_atom_put_in_its_element_eV": 1.28, "the_same_with_no_atom_moved_eV": 2.14, "element_as": "fcc Al (space group Fm-3m)", "change_of_net_moment_muB": 0.0}, "ground_state": {"method": "r²SCAN", "program": "dft", "energy_above_hull_meV_per_atom": 0, "magnetic_order": "none"}, "notes_on_the_results": {"notes": ["Relaxing moves the nearest atoms: 1 B by 0.03 Å inwards; 4 Al by 0.22 Å inwards; 4 Mo by 0.02 Å outwards.", "A learned potential (PET-OMat) gave DFT its first guess, and found no other low minimum by pushing the atoms around this vacancy."]}, "run_times": {"this_property": ["The learned potential PET-OMat, relaxations of a supercell with a vacancy (71 atoms, 1 defect position): 41 s on 16 vCPUs (AMD EPYC).", "r²SCAN relaxation in a fixed cell (71 atoms, 3×3×3 k-mesh, 4 steps): 70 s on 4 vCPUs (AMD EPYC 9R45).", "r²SCAN relaxation in a fixed cell (72 atoms, 3×3×3 k-mesh, 4 steps): 42 s on 16 vCPUs (AMD EPYC).", "r²SCAN single point, 5 runs: from 4 s (6 atoms, 324 k-points) to 2.4 min (71 atoms, 3×3×3 k-mesh, spin-polarised) on 4 vCPUs, summing to 6.5 min.", "r²SCAN single point (71 atoms, 192 k-points): 2.5 min on 16 vCPUs (AMD EPYC).", "Together these used 93 vCPU-minutes.", "Its runs, timed or not, include those on the perfect crystal, but not any shared ones behind its element's energy."]}}